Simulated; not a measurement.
{"material": "amorphous Si₀.₇P₀.₃O₂.₁₅ on monolayer WSe₂", "family": "amorphous insulators on monolayer channels", "design": {"channel": "WSe2", "host": "Si", "guest": "P", "share": 0.3, "nitrogen": 0}, "what": "one periodic stack of amorphous Si₀.₇P₀.₃O₂.₁₅ and monolayer WSe₂, with two interfaces", "formula": "W12H8O90P12Se24Si28", "method": "A stack is periodic, with one perfect trigonal prismatic sheet of 12 formula units between the two faces of a film of the insulator. The film was melted and quenched alone by the learned potential PET-MAD, with every mass set to 25 u, and four hydrogens on each face, which extra anions balance (two H₂O in an oxide). Restraints kept it within 21 Å, the anions apart, and each hydrogen on an anion near its face. That potential, with D3's dispersion, laid the sheet on the film and set the stack's height. Then r²SCAN+rVV10 relaxed its atoms for up to about eight steps at Γ, and r²SCAN at one other k-point lined up the sheet and the film's middle by the potentials at their atoms. The insulator's edges are medians over 6 cells of the glass alone, which PET-MAD quenched and r²SCAN relaxed. They are from PBE0 with 1/ε∞ of exact exchange, in one snapshot of PET-MAD's zero-point and 300 K vibrations. The sheet is cut from the 2H crystal, as r²SCAN+rVV10 relaxes that. Its edges are the free sheet's in HSE06, each moved as spin–orbit coupling moves r²SCAN's. The code is our DFT code, but for the crystal, the spin–orbit shifts and the glass's ε∞, which are VASP's.", "check_against_measurements": {"summary": "This method failed its check, against 20 barriers for holes by photoemission on MoS₂ and WS₂ of one or more layers. A change of insulator was 1.31 eV off (root mean square), where 0.5 was allowed and predicting no change gives 1.28. The values were 1.0 eV off, and the worst, one each of TiO₂ and ZnO, 2.5 eV. Three changes of channel on silica were 0.95 eV off, against 0.57. Six conduction edges by internal photoemission were from 0.4 eV too low to 1.4 eV too high. These figures are from before hydrogen was tethered to the anions in the melt. The channel's gap, which the barrier for electrons subtracts, is unchecked, as are the density, the permittivity and the bonds.", "properties": {}}, "caveats": ["The barriers rest on the dipoles of the film's faces, which the potential and the assumed amount of hydrogen set, and the standard errors leave that out. The potential feels no long-range field, and nothing keeps a film unpolarised. So a stack's barriers are for the film's middle, between faces whose own can differ by 2 eV. An insulator that is grown on a sheet may meet it quite differently, and its screening of the sheet's gap isn't included.", "A stack has a gap if r²SCAN gives it over 0.3 eV at its one k-point. The others are averaged in, and the mean is unsound if they are the majority.", "By our own rule, a cell is partly crystallised if its cations' strongest Bragg peak is over half a perfect crystal's. Glassy ones have 0.15 to 0.4 of it, and some lie between.", "The hybrid's gaps of these glasses can miss those of real films by about 2 eV either way. Silica's is 9.9 eV against a measured 8.9 (Afanas'ev and Stesmans, 2000).", "The quick quench leaves defects in some films, such as molecules of water, or silicon with under four anions."], "against_photoemission": "This very pair wasn't compared. In the check's SiO₂ on multilayer WSe₂, the insulator's conduction edge over the channel's valence edge is 0.41 eV below one group's measured value. This design may miss by another amount.", "this_stack": {"electron_barrier_ev": 4.402, "hole_barrier_ev": 3.201, "r2scan_gap_at_one_k_point_ev": 0.066}, "mean_of_all_stacks": {"electron_barrier_ev": 2.41, "hole_barrier_ev": 5.197, "percent_with_a_gap": 68.75}, "partly_crystallised": false, "strongest_bragg_peak_of_the_cations": 0.209, "closest_pair_across_without_hydrogen": {"atoms": "Se–O", "angstrom": 2.77}, "hydrogens_on_no_anion": 0, "oxygens_with_two_or_more_hydrogens": 0, "silicons_with_under_four_anions": 0, "quench_ps": 13.8, "structure_from_learned_potential": {"lattice_angstrom": [[11.424, 0.0, 0.0], [-5.712, 9.894, 0.0], [0.0, 0.0, 28.214]], "sites_fractional": [["W", 0.1608, 0.6554, 0.0615], ["Se", 0.831, 0.3262, 0.0047], ["Se", 0.8282, 0.3252, 0.1226], ["W", 0.329, 0.9921, 0.0626], ["Se", 0.9947, 0.6592, 0.0039], ["Se", 0.9976, 0.6584, 0.1217], ["W", 0.1626, 0.1588, 0.0655], ["Se", 0.8298, 0.8258, 0.0047], ["Se", 0.829, 0.8249, 0.1227], ["W", 0.3291, 0.49, 0.0637], ["Se", 0.9972, 0.1585, 0.0054], ["Se", 0.9945, 0.1583, 0.1237], ["W", 0.4971, 0.8244, 0.0619], ["Se", 0.1623, 0.4886, 0.0039], ["Se", 0.1633, 0.4925, 0.1223], ["W", 0.4963, 0.3254, 0.064], ["Se", 0.1618, 0.9945, 0.0057], ["Se", 0.1642, 0.9909, 0.1232], ["W", 0.6629, 0.6581, 0.0636], ["Se", 0.3275, 0.3222, 0.0059], ["Se", 0.3309, 0.3262, 0.1237], ["W", 0.8292, 0.992, 0.064], ["Se", 0.4959, 0.6558, 0.004], ["Se", 0.4961, 0.6591, 0.1219], ["W", 0.663, 0.159, 0.0631], ["Se", 0.3286, 0.8248, 0.0031], ["Se", 0.3281, 0.8211, 0.1187], ["W", 0.829, 0.4921, 0.0634], ["Se", 0.4965, 0.1599, 0.0043], ["Se", 0.4951, 0.1568, 0.1218], ["W", 0.9961, 0.8259, 0.0637], ["Se", 0.6625, 0.4917, 0.0045], ["Se", 0.663, 0.4923, 0.1229], ["W", 0.9959, 0.3247, 0.064], ["Se", 0.6645, 0.993, 0.004], ["Se", 0.6606, 0.9911, 0.1222], ["O", 0.347, 0.4036, 0.3521], ["O", 0.6274, 0.883, 0.5601], ["Si", 0.1844, 0.1583, 0.6225], ["Si", 0.7241, 0.3068, 0.4653], ["O", 0.1073, 0.5722, 0.4858], ["Si", 0.7374, 0.0194, 0.3276], ["Si", 0.4053, 0.0083, 0.6666], ["Si", 0.2234, 0.2998, 0.4734], ["O", 0.1553, 0.883, 0.913], ["O", 0.1924, 0.8428, 0.3354], ["O", 0.1212, 0.205, 0.5814], ["Si", 0.8751, 0.6797, 0.6357], ["Si", 0.4302, 0.2688, 0.6802], ["O", 0.0384, 0.2013, 0.8638], ["Si", 0.4941, 0.3559, 0.4586], ["O", 0.6249, 0.8586, 0.3189], ["P", 0.2683, 0.845, 0.8009], ["O", 0.9188, 0.1502, 0.7294], ["O", 0.8688, 0.0164, 0.3521], ["Si", 0.5644, 0.0456, 0.4042], ["O", 0.2291, 0.8297, 0.5806], ["O", 0.6865, 0.6777, 0.2542], ["O", 0.7372, 0.2982, 0.8864], ["O", 0.4127, 0.9487, 0.7792], ["O", 0.257, 0.263, 0.2352], ["Si", 0.9696, 0.1184, 0.3112], ["O", 0.9596, 0.3051, 0.5733], ["Si", 0.1717, 0.7619, 0.6321], ["O", 0.1384, 0.6092, 0.6421], ["Si", 0.302, 0.9938, 0.5757], ["O", 0.8166, 0.7014, 0.5855], ["O", 0.6653, 0.0097, 0.7675], ["O", 0.1985, 0.0347, 0.6023], ["O", 0.0338, 0.7655, 0.6394], ["O", 0.4061, 0.1995, 0.4412], ["O", 0.0499, 0.0698, 0.274], ["O", 0.6239, 0.4653, 0.5848], ["O", 0.5828, 0.3283, 0.6629], ["Si", 0.6891, 0.4004, 0.6206], ["O", 0.8257, 0.5221, 0.6429], ["O", 0.2766, 0.8594, 0.6722], ["O", 0.4335, 0.0548, 0.6117], ["Si", 0.1116, 0.3342, 0.5636], ["O", 0.5968, 0.5276, 0.3243], ["O", 0.4321, 0.3529, 0.7268], ["O", 0.2724, 0.1413, 0.8834], ["Si", 0.8103, 0.0189, 0.7589], ["O", 0.6295, 0.434, 0.2466], ["O", 0.2304, 0.9498, 0.8223], ["Si", 0.1865, 0.5012, 0.6477], ["O", 0.3824, 0.4053, 0.9034], ["O", 0.6694, 0.2045, 0.4223], ["O", 0.3065, 0.7822, 0.8432], ["O", 0.0749, 0.3623, 0.6743], ["P", 0.2008, 0.6201, 0.8675], ["O", 0.5706, 0.9016, 0.4078], ["O", 0.202, 0.3277, 0.4197], ["O", 0.4116, 0.9607, 0.289], ["O", 0.6561, 0.6161, 0.5133], ["O", 0.5301, 0.0075, 0.694], ["P", 0.0291, 0.0905, 0.8255], ["P", 0.9688, 0.5554, 0.4896], ["Si", 0.3339, 0.3732, 0.7618], ["O", 0.4465, 0.5003, 0.2528], ["O", 0.3162, 0.5591, 0.6855], ["O", 0.422, 0.0111, 0.3729], ["Si", 0.2106, 0.2608, 0.367], ["P", 0.2096, 0.1499, 0.2705], ["O", 0.3338, 0.2779, 0.6401], ["O", 0.2437, 0.0408, 0.2514], ["O", 0.5438, 0.459, 0.4141], ["O", 0.2168, 0.4614, 0.5967], ["P", 0.5878, 0.5252, 0.2687], ["Si", 0.5198, 0.7955, 0.3647], ["O", 0.8695, 0.0211, 0.8118], ["O", 0.1513, 0.3558, 0.509], ["O", 0.6991, 0.8641, 0.6435], ["O", 0.9624, 0.9183, 0.4409], ["O", 0.4982, 0.0764, 0.8862], ["O", 0.3737, 0.1134, 0.6956], ["O", 0.3446, 0.056, 0.5242], ["O", 0.8113, 0.7228, 0.6786], ["O", 0.6643, 0.0902, 0.3522], ["O", 0.5113, 0.1763, 0.2302], ["O", 0.6224, 0.3585, 0.4842], ["O", 0.9834, 0.6925, 0.4855], ["Si", 0.3847, 0.0374, 0.2461], ["O", 0.4688, 0.0098, 0.4557], ["Si", 0.064, 0.2336, 0.7027], ["O", 0.2679, 0.1867, 0.32], ["O", 0.1813, 0.2994, 0.7436], ["O", 0.5061, 0.654, 0.3784], ["O", 0.5789, 0.6525, 0.5957], ["P", 0.6683, 0.6116, 0.5642], ["Si", 0.8397, 0.3287, 0.5551], ["O", 0.1498, 0.1339, 0.4795], ["Si", 0.7176, 0.786, 0.6871], ["P", 0.1057, 0.0221, 0.4387], ["O", 0.0858, 0.2544, 0.3352], ["O", 0.1691, 0.749, 0.7677], ["Si", 0.4948, 0.5099, 0.3689], ["P", 0.4315, 0.6348, 0.72], ["O", 0.3328, 0.6094, 0.889], ["Si", 0.1721, 0.9811, 0.8705], ["O", 0.0877, 0.1311, 0.6696], ["O", 0.9037, 0.4893, 0.5402], ["O", 0.3928, 0.5399, 0.7639], ["O", 0.1495, 0.6612, 0.911], ["P", 0.3373, 0.8943, 0.338], ["Si", 0.5173, 0.9361, 0.7439], ["P", 0.5791, 0.7983, 0.6022], ["O", 0.5287, 0.3107, 0.868], ["O", 0.7298, 0.2987, 0.5966], ["O", 0.5661, 0.6549, 0.7018], ["Si", 0.3596, 0.0537, 0.4661], ["O", 0.3827, 0.3726, 0.4898], ["O", 0.3758, 0.7805, 0.3459], ["O", 0.3469, 0.3276, 0.8144], ["O", 0.7633, 0.2405, 0.5094], ["O", 0.4524, 0.77, 0.7381], ["O", 0.7766, 0.8806, 0.733], ["O", 0.4511, 0.7606, 0.6279], ["O", 0.867, 0.4484, 0.4528], ["O", 0.2034, 0.9632, 0.4467], ["O", 0.1494, 0.1027, 0.3914], ["P", 0.5903, 0.2215, 0.8814], ["O", 0.8385, 0.1104, 0.2823], ["Si", 0.3731, 0.294, 0.8671], ["O", 0.0261, 0.9721, 0.859], ["O", 0.3525, 0.9297, 0.2025], ["H", 0.3084, 0.8391, 0.2148], ["H", 0.552, 0.2718, 0.2412], ["H", 0.37, 0.4025, 0.2483], ["H", 0.6752, 0.7408, 0.2742], ["H", 0.3577, 0.4739, 0.8949], ["H", 0.3764, 0.6756, 0.9139], ["H", 0.9524, 0.1921, 0.8726], ["H", 0.153, 0.792, 0.91]]}, "structure_after_r2scan": {"lattice_angstrom": [[11.424, 0.0, 0.0], [-5.712, 9.894, 0.0], [0.0, 0.0, 28.214]], "sites_fractional": [["W", 0.1125, 0.6399, 0.0624], ["Se", 0.7802, 0.3076, 0.0053], ["Se", 0.7785, 0.3074, 0.1239], ["W", 0.2756, 0.9731, 0.0639], ["Se", 0.9439, 0.6392, 0.0041], ["Se", 0.9461, 0.6383, 0.1232], ["W", 0.1142, 0.1425, 0.066], ["Se", 0.7802, 0.8078, 0.0052], ["Se", 0.78, 0.8067, 0.124], ["W", 0.2762, 0.4725, 0.0644], ["Se", 0.9457, 0.1384, 0.0061], ["Se", 0.9439, 0.1384, 0.1247], ["W", 0.4446, 0.8035, 0.0639], ["Se", 0.11, 0.4704, 0.0044], ["Se", 0.1112, 0.4743, 0.1234], ["W", 0.4446, 0.3052, 0.064], ["Se", 0.11, 0.9757, 0.0058], ["Se", 0.112, 0.9726, 0.1246], ["W", 0.6146, 0.6418, 0.0645], ["Se", 0.2767, 0.3055, 0.0054], ["Se", 0.281, 0.3092, 0.1246], ["W", 0.7762, 0.9725, 0.0647], ["Se", 0.4454, 0.6376, 0.0052], ["Se", 0.4456, 0.6391, 0.1237], ["W", 0.6136, 0.1417, 0.0642], ["Se", 0.2804, 0.8085, 0.0043], ["Se", 0.2755, 0.8034, 0.1217], ["W", 0.7764, 0.4734, 0.0643], ["Se", 0.4452, 0.1395, 0.0046], ["Se", 0.4445, 0.1397, 0.1229], ["W", 0.946, 0.805, 0.0645], ["Se", 0.6111, 0.4732, 0.0048], ["Se", 0.6106, 0.4726, 0.1238], ["W", 0.945, 0.3042, 0.0649], ["Se", 0.6115, 0.9733, 0.0049], ["Se", 0.6097, 0.9725, 0.1236], ["O", 0.3486, 0.3847, 0.3502], ["O", 0.654, 0.9015, 0.5561], ["Si", 0.2013, 0.1692, 0.6232], ["Si", 0.7374, 0.3106, 0.4634], ["O", 0.1227, 0.5749, 0.4763], ["Si", 0.7422, 0.9997, 0.3301], ["Si", 0.4233, 0.0172, 0.6669], ["Si", 0.2365, 0.3018, 0.4727], ["O", 0.1719, 0.897, 0.913], ["O", 0.2015, 0.8574, 0.3412], ["O", 0.1399, 0.2174, 0.582], ["Si", 0.8938, 0.694, 0.6355], ["Si", 0.4501, 0.2791, 0.6796], ["O", 0.0019, 0.1789, 0.8791], ["Si", 0.5058, 0.3557, 0.4551], ["O", 0.6193, 0.8432, 0.3212], ["P", 0.2882, 0.8574, 0.801], ["O", 0.9416, 0.1669, 0.7308], ["O", 0.8701, 0.9896, 0.3538], ["Si", 0.5759, 0.0409, 0.4053], ["O", 0.245, 0.8402, 0.5804], ["O", 0.6592, 0.6863, 0.2496], ["O", 0.7445, 0.273, 0.8876], ["O", 0.4327, 0.9632, 0.7804], ["O", 0.249, 0.2492, 0.2392], ["Si", 0.9705, 0.0907, 0.3122], ["O", 0.982, 0.3223, 0.572], ["Si", 0.1886, 0.7722, 0.632], ["O", 0.1534, 0.6183, 0.6404], ["Si", 0.3198, 0.0046, 0.5764], ["O", 0.8389, 0.7162, 0.5845], ["O", 0.6865, 0.0287, 0.7686], ["O", 0.2172, 0.0466, 0.6028], ["O", 0.0523, 0.7779, 0.6404], ["O", 0.4167, 0.1974, 0.4396], ["O", 0.0518, 0.0412, 0.2762], ["O", 0.6441, 0.4807, 0.5827], ["O", 0.5996, 0.3357, 0.6594], ["Si", 0.708, 0.4144, 0.6185], ["O", 0.8414, 0.536, 0.6426], ["O", 0.2949, 0.8676, 0.6722], ["O", 0.4515, 0.0633, 0.6121], ["Si", 0.1327, 0.3467, 0.5633], ["O", 0.5916, 0.5343, 0.3195], ["O", 0.4588, 0.3671, 0.7259], ["O", 0.29, 0.1516, 0.8817], ["Si", 0.8302, 0.0349, 0.759], ["O", 0.608, 0.446, 0.2382], ["O", 0.241, 0.9546, 0.8216], ["Si", 0.2061, 0.5139, 0.6474], ["O", 0.4133, 0.4129, 0.9038], ["O", 0.6796, 0.2015, 0.4225], ["O", 0.3281, 0.7975, 0.8446], ["O", 0.0994, 0.3757, 0.6751], ["P", 0.2319, 0.6402, 0.8677], ["O", 0.5693, 0.8897, 0.4096], ["O", 0.2073, 0.3178, 0.4186], ["O", 0.4111, 0.9498, 0.289], ["O", 0.6879, 0.6308, 0.51], ["O", 0.5478, 0.0154, 0.6943], ["P", 0.0363, 0.1119, 0.8345], ["P", 0.9858, 0.5611, 0.4827], ["Si", 0.3591, 0.3843, 0.7613], ["O", 0.4212, 0.5015, 0.255], ["O", 0.3371, 0.583, 0.6849], ["O", 0.4398, 0.0154, 0.3721], ["Si", 0.2127, 0.244, 0.3668], ["P", 0.2111, 0.1319, 0.2713], ["O", 0.35, 0.2889, 0.6412], ["O", 0.2557, 0.0345, 0.2487], ["O", 0.5526, 0.4539, 0.4093], ["O", 0.2382, 0.4734, 0.5967], ["P", 0.5691, 0.5336, 0.2644], ["Si", 0.5124, 0.7828, 0.3667], ["O", 0.8858, 0.0269, 0.8113], ["O", 0.1701, 0.3637, 0.5083], ["O", 0.7173, 0.8765, 0.6399], ["O", 0.9741, 0.9123, 0.4488], ["O", 0.4955, 0.0661, 0.8865], ["O", 0.3936, 0.1239, 0.6956], ["O", 0.365, 0.068, 0.5251], ["O", 0.8297, 0.7396, 0.6775], ["O", 0.6806, 0.0805, 0.3556], ["O", 0.5291, 0.1911, 0.2425], ["O", 0.635, 0.3618, 0.4815], ["O", 0.0114, 0.7029, 0.4772], ["Si", 0.4042, 0.0438, 0.2472], ["O", 0.4793, 0.0076, 0.4565], ["Si", 0.0863, 0.2461, 0.7037], ["O", 0.2689, 0.1644, 0.3215], ["O", 0.2062, 0.3073, 0.7434], ["O", 0.4881, 0.6366, 0.3798], ["O", 0.6006, 0.6689, 0.5902], ["P", 0.6935, 0.6271, 0.5612], ["Si", 0.8625, 0.3442, 0.5524], ["O", 0.1641, 0.1362, 0.4814], ["Si", 0.735, 0.8021, 0.685], ["P", 0.1173, 0.0189, 0.4431], ["O", 0.0844, 0.23, 0.3356], ["O", 0.1946, 0.7563, 0.7678], ["Si", 0.4933, 0.5019, 0.3662], ["P", 0.4514, 0.6492, 0.7202], ["O", 0.36, 0.6248, 0.8873], ["Si", 0.1868, 0.9928, 0.8697], ["O", 0.1031, 0.1402, 0.6697], ["O", 0.9276, 0.5029, 0.5344], ["O", 0.4135, 0.5506, 0.7626], ["O", 0.1659, 0.666, 0.91], ["P", 0.3443, 0.8967, 0.3395], ["Si", 0.5382, 0.9504, 0.7452], ["P", 0.6025, 0.8134, 0.5979], ["O", 0.5486, 0.3065, 0.8667], ["O", 0.7535, 0.3178, 0.5935], ["O", 0.5837, 0.6702, 0.6992], ["Si", 0.3741, 0.0562, 0.4674], ["O", 0.3973, 0.376, 0.4865], ["O", 0.3722, 0.7762, 0.3481], ["O", 0.3767, 0.3425, 0.8138], ["O", 0.7839, 0.2519, 0.5076], ["O", 0.4762, 0.784, 0.7406], ["O", 0.7899, 0.8988, 0.7303], ["O", 0.4713, 0.7769, 0.6208], ["O", 0.877, 0.4534, 0.4484], ["O", 0.2152, 0.9613, 0.4504], ["O", 0.1497, 0.0882, 0.3939], ["P", 0.5988, 0.2078, 0.881], ["O", 0.8403, 0.0851, 0.2841], ["Si", 0.3994, 0.3022, 0.8661], ["O", 0.0416, 0.9848, 0.8591], ["O", 0.4048, 0.9569, 0.2009], ["H", 0.379, 0.8663, 0.2106], ["H", 0.5492, 0.2869, 0.2448], ["H", 0.3524, 0.4023, 0.2513], ["H", 0.6534, 0.7469, 0.2728], ["H", 0.3912, 0.4824, 0.8951], ["H", 0.4188, 0.6994, 0.908], ["H", 0.9067, 0.1416, 0.886], ["H", 0.1693, 0.8086, 0.9096]]}, "definitions": "The barrier for holes is the channel's valence edge less the insulator's, and that for electrons is the insulator's conduction edge less the channel's. By our own rule, the glass's valence edge passes over one filled level for every 20 anions, which in oxides usually puts it 0.2 to 0.7 eV under the highest, and with nitrogen can put it further. Its conduction edge passes over up to as many empty levels that are spread over fewer than ten atoms.", "run_times": ["r²SCAN and HSE06 on the channel in our DFT code, 2 runs (3 to 12 atoms): 24 to 45 s each on 16 vCPUs (AMD EPYC, Intel Xeon).", "melt, quench and vibrations of the glass with PET-MAD, 6 runs (107 atoms): 1,689 to 2,292 s each on 4 vCPUs (AMD EPYC).", "r²SCAN relaxation of the glass in our DFT code, 6 runs (107 atoms): 137 to 376 s each on 16 vCPUs (AMD EPYC).", "levels of the glass in our DFT code, once with HSE06 and twice with dielectric-dependent PBE0, 6 runs (107 atoms): 205 to 397 s each on 16 vCPUs (AMD EPYC, Intel Xeon).", "melt and quench of the film with PET-MAD, 16 runs (138 atoms): 915 to 2,946 s each on 4 vCPUs (AMD EPYC, Intel Xeon).", "relaxation of the sheet on the film with PET-MAD and D3, 16 runs (174 atoms): 350 to 771 s each on 4 vCPUs (AMD EPYC).", "r²SCAN+rVV10 relaxation of the stack in our DFT code, 16 runs (174 atoms): 78 to 376 s each on 16 vCPUs (AMD EPYC, Intel Xeon)."]}